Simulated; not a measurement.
{"formula": "Ba3MgTiWO9", "space_group": "P6_3mc", "property": "elastic stiffness", "method": {"name": "r²SCAN, from the stresses under strains of about 1% with the atoms relaxed, at 0 K", "program": "dft", "known_error": "In our tests of r²SCAN on semiconductors and insulators without moments, the bulk modulus was typically 6% from the measured one (167 crystals), and the shear modulus 4%, mostly too high (57)."}, "notes": ["The constants are the independent ones, in Voigt's notation, with x along a and y in the plane of a and b.", "The first three moduli are a polycrystal's, as Hill's means of Reuss's and Voigt's bounds, and they give the sound speeds and the Debye temperature. The hydrostatic bulk modulus is a single crystal's, in the limit of zero pressure. The minimum conductivity is Cahill's estimate of what vibrations alone would carry in the same solid fully disordered, at high temperature, and isn't the crystal's.", "An elastically stable crystal can still have unstable vibrations.", "The values leave out spin–orbit coupling.", "The remaining notes are on the crystal's structure and ground state.", "In a wide-gap oxide of Ti, V, Nb, Ta, Mo or W, the gap in r²SCAN is typically 0 to 15% below the measured edge of absorption, by our tests."], "structure": {"cell": {"a": 5.801, "c": 14.18}, "sites": [["Ba", "2a", 0, 0, 0], ["Ba", "2b", "1/3", "2/3", 0.146], ["Ba", "2b", "1/3", "2/3", 0.8379], ["Mg", "2a", 0, 0, 0.243], ["Ti", "2b", "1/3", "2/3", 0.6019], ["W", "2b", "1/3", "2/3", 0.4003], ["O", "6c", 0.1711, 0.8289, 0.6611], ["O", "6c", 0.1737, 0.8263, 0.331], ["O", "6c", 0.4825, 0.5175, 0.4907]], "relaxed_in": "r²SCAN", "starting_structure": "a calculated one from the Materials Project"}, "values": {"bulk_modulus_GPa": 120, "shear_modulus_GPa": 64.6, "young_modulus_GPa": 164, "poisson_ratio": 0.27, "elastically_stable": true, "elastic_constants_GPa": {"C11": 216, "C12": 79.2, "C13": 60.3, "C33": 244, "C44": 51.3}, "density_g_per_cm3": 6.53, "hydrostatic_bulk_modulus_GPa": 120, "bulk_modulus_bounds_GPa": [120, 120], "shear_modulus_bounds_GPa": [63.1, 66.1], "universal_anisotropy_index": 0.23, "bulk_over_shear_modulus": 1.85, "young_moduli_along_x_y_z_GPa": [181, 181, 220], "linear_compressibilities_along_x_y_z_per_TPa": [2.83, 2.83, 2.69], "longitudinal_sound_speed_km_per_s": 5.62, "transverse_sound_speed_km_per_s": 3.15, "mean_sound_speed_km_per_s": 3.5, "debye_temperature_K": 435, "minimum_lattice_thermal_conductivity_W_per_m_K": 1.2}, "ground_state": {"method": "r²SCAN", "program": "dft", "energy_above_hull_meV_per_atom": 10, "magnetic_order": "none"}, "run_times": {"this_property": ["r²SCAN relaxation in a fixed cell for the elastic constants, 5 runs (30 atoms, 50 k-points): from 14 s (3 steps) to 45 s (6 steps) on 16 vCPUs (AMD EPYC), summing to 2.5 min."]}}